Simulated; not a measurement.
{"formula": "Ba5SnTe6", "space_group": "C2/m", "property": "point defect", "of": {"defect": "Sn on Te's site", "site": ["Te", "4i", 0.2618, 0, 0.7429]}, "method": {"name": "DD-RSH-CAM supercell at one k-point, with the atoms held where r²SCAN+rVV10 left them after a search in PBEsol, and corrected for its size", "program": "VASP 6.6.1, with our DFT code for the band gap and the permittivities, and pydefect 0.10.1 for the correction"}, "notes": ["Charges from +4 to −2 were calculated, in a supercell of 48 atoms whose images lie 12.9 Å apart. There, at one mean-value k-point, away from Γ, VASP relaxed 26 defect structures with PBEsol, and then, with r²SCAN+rVV10, the best at each charge that the defect held. A relaxation stops, often at its first step in the second functional, once it is predicted to gain under 4 meV more in the first or 8 meV in the second, and that gain is counted. One that runs out of steps may have up to 50 meV left. The size correction (after Kumagai and Oba) uses a static permittivity of 24 to 33 by axis. Of two sites it is on the one that is lowest at a charge of −2, by 0.02 eV in PBEsol. Its other charges were started only there, and on another site its levels may differ.", "VASP then ran DD-RSH-CAM on seven of the defect's structures and on the perfect cell, with the atoms held. Those are the states that were stable in r²SCAN or might become so, and the hybrid hasn't tested any other charge. The valence-band top is the perfect cell's highest level, moved by r²SCAN's step from its k-point to the true top, and the gap of 2.5 eV is DD-RSH-CAM's by our DFT code. These values leave out spin–orbit coupling, which narrows the ground state's gap by 0.13 eV. DD-RSH-CAM's share of exact exchange falls from 100% at short range to 15% at long range, which is the inverse of the crystal's electronic permittivity, and is half way between at 0.4 Å.", "The remaining notes are on the crystal's structure and ground state.", "The gap in r²SCAN+rVV10 is typically 20 to 30% too narrow, by our tests.", "With spin–orbit coupling a gap in r²SCAN+rVV10 is usually too narrow, so it needn't be nearer the real one than the gap without."], "structure": {"cell": {"a": 8.472, "b": 14.67, "c": 8.472, "beta": 109.51}, "sites": [["Ba", "2a", 0, 0, 0], ["Ba", "4g", 0, 0.3315, 0], ["Ba", "4h", 0, 0.1661, 0.5], ["Sn", "2d", 0, 0.5, 0.5], ["Te", "4i", 0.2618, 0, 0.7429], ["Te", "8j", 0.2403, 0.34, 0.7414]], "relaxed_in": "r²SCAN+rVV10", "starting_structure": "a calculated one from the Alexandria database"}, "values": {"host_band_gap_eV": 2.55, "stable_charges": [4, 2, 0, -1, -2], "further_charges_may_be_stable": true, "transition_levels": [{"charges": "+4/+2", "above_valence_band_eV": 1.23, "below_conduction_band_eV": 1.32}, {"charges": "+2/0", "above_valence_band_eV": 1.38, "below_conduction_band_eV": 1.17}, {"charges": "0/-1", "above_valence_band_eV": 1.57, "below_conduction_band_eV": 0.98}, {"charges": "-1/-2", "above_valence_band_eV": 1.82, "below_conduction_band_eV": 0.73}]}, "ground_state": {"method": "r²SCAN+rVV10", "program": "our DFT code", "energy_above_hull_meV_per_atom": 37, "magnetic_order": "none"}, "notes_on_the_results": {"notes": ["As the Fermi level rises through the gap, the defect's charge goes from +4 to +2, then 0, then −1, then −2. (+4/+2) lies 1.23 eV above the valence-band top and 1.32 eV below the conduction-band bottom. It takes more than one electron at once, but there the charge +3 lies 0.06 eV higher, so near that a negative U isn't shown. (+2/0) lies 1.38 eV above the valence-band top and 1.17 eV below the conduction-band bottom. It takes more than one electron at once (negative U), and there the charge +1 lies 0.15 eV higher. (0/−1) lies 1.57 eV above the valence-band top and 0.98 eV below the conduction-band bottom. (−1/−2) lies 1.82 eV above the valence-band top and 0.73 eV below the conduction-band bottom.", "Counting from the valence-band top, the study from r²SCAN+rVV10's energies, in HSE06's gap of 2.3 eV, has (+4/+2) at 1.02 eV; (+2/0) at 1.12 eV; (0/−1) at 1.38 eV; (−1/−2) at 1.65 eV. That puts (+4/+2) 1.28 eV, (+2/0) 1.17 eV, (0/−1) 0.92 eV and (−1/−2) 0.65 eV below HSE06's conduction-band bottom.", "At a charge of −2, it has 1 Sn at 2.81 Å and 5 Ba at 3.41 to 3.45 Å, where Te had 1 Sn at 3.33 Å and 5 Ba at 3.46 to 3.59 Å. At a charge of −1, with one unpaired electron and 66% of the atoms' spin on one Sn, it has 1 Sn at 2.95 Å and 5 Ba at 3.49 to 3.53 Å, where Te had 1 Sn at 3.33 Å and 5 Ba at 3.46 to 3.59 Å. At a charge of 0, with two unpaired electrons and 67% of the atoms' spin on one Sn, it has 1 Sn at 3.04 Å and 5 Ba at 3.57 to 3.74 Å, where Te had 1 Sn at 3.33 Å and 5 Ba at 3.46 to 3.59 Å. At a charge of +2, it has 1 Sn at 2.91 Å, 2 Te at 2.95 Å and 2 Ba at 3.92 Å, where Te had 1 Sn at 3.33 Å and 5 Ba at 3.46 to 3.59 Å (of which 3 Ba are now 4.79 to 6.19 Å away), and lies 2.4 Å off the site, and one Sn atom has moved 1.6 Å away from the defect's site. At a charge of +4, it has 1 Sn at 2.84 Å, 2 Te at 2.87 Å and 2 Ba at 3.70 Å, where Te had 1 Sn at 3.33 Å and 5 Ba at 3.46 to 3.59 Å (of which 3 Ba are now 4.93 to 5.95 Å away), and lies 2.3 Å off the site, and one Sn atom has moved 1.0 Å away from the defect's site.", "No charge more positive than +4 was calculated, though it may reach one, so a level may be missing. Each charge's spin was chosen at a k-point that splits degenerate levels, and in PBEsol unless another came close there, so a higher one may be the true one. At a charge of +2 and +4 it has moved so far that it is really an interstitial beside a vacancy. Only the nearest neighbours are listed, so longer bonds may be left out."], "on_the_method": {"known_error": "This sort of defect wasn't checked systematically, but donors' levels deeper than 0.1 eV were 0.4 eV from measured ones on average, and anion vacancies' 0.2 eV."}}, "run_times": {"this_property": ["Our DFT code, r²SCAN DFPT permittivity and Born charges with their ground state (12 atoms, 32 k-points, further k-points of its own for the field's response): 38 s on 16 vCPUs (AMD EPYC).", "Our DFT code, RPA@r²SCAN dielectric matrix at one q-point with its ground state (12 atoms, 1 k-point, 2,070 empty bands, 150 eV screening cutoff): 39 s on 16 vCPUs (AMD EPYC).", "Our DFT code, DD-RSH-CAM single point (12 atoms, 3×3×3 k-mesh): 4.0 min on 16 vCPUs (Intel Xeon).", "Our DFT code, DD-RSH-CAM's screened stand-in single point with band energies, 2 runs (12 atoms, 3×3×3 k-mesh): 4.1 min (bands at 1 k-point) and 4.6 min (bands at 4 k-points) on 16 vCPUs (AMD EPYC).", "Our DFT code, r²SCAN single point, 2 runs (12 atoms): 12 s (3×3×3 k-mesh) and 26 s (84 k-points) on 4 vCPUs (AMD EPYC).", "Our DFT code, r²SCAN single point with band energies, 2 runs (12 atoms, 3×3×3 k-mesh): 12 s (bands at 37 k-points) and 16 s (bands at 52 k-points) on 16 vCPUs (AMD EPYC).", "Our DFT code, r²SCAN single point with band energies (12 atoms, 3×3×3 k-mesh, bands at 10 k-points): 16 s on 4 vCPUs (AMD EPYC).", "Our DFT code, HSE06 single point with band energies, 2 runs (12 atoms, 3×3×3 k-mesh): 2.9 min (bands at 1 k-point) and 3.9 min (bands at 4 k-points) on 16 vCPUs (AMD EPYC).", "Our DFT code, r²SCAN single point with band energies (12 atoms, 36 k-points, bands at 4 k-points): 23 s on 4 vCPUs (AMD EPYC).", "Our DFT code, r²SCAN DFPT Γ-point phonons, permittivity and Born charges with their ground state (12 atoms, 32 k-points, further k-points of its own for the field's response): 67 s on 16 vCPUs (AMD EPYC).", "Our DFT code, r²SCAN DFPT Γ-point phonons with their ground state (12 atoms, 5×5×5 k-mesh): 1.8 min on 16 vCPUs (AMD EPYC).", "pydefect, finite-size charge corrections, 34 runs: 2 to 3 s each on 4 vCPUs, summing to 71 s.", "Its runs, timed or not, include those on the perfect crystal, and the semilocal search for the defect's structures."]}}